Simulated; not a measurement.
{"formula": "K2TeO3", "space_group": "P-3", "property": "Bader charges", "method": {"name": "r²SCAN, with Bader's analysis of the density", "program": "our DFT code", "known_error": "In our tests on over 100 crystals, our DFT code's and VASP's mean charges of an element differed by 0.01 e in the median, and by about 0.3 e at most, in perchlorates, where our DFT code's match a calculation with all the electrons."}, "notes": ["A Bader charge is not an oxidation state: in a salt it's usually smaller, and in an alloy it also counts how the atoms share the space.", "Our own script averages the atoms' charges, and gives any maximum of the density on a bond between two like atoms of a non-metal or metalloid to those atoms.", "The values leave out spin–orbit coupling.", "The remaining notes are on the crystal's structure and ground state.", "The gap in r²SCAN is typically 20 to 30% too narrow, by our tests."], "values": {"mean_charges_e": {"K": 0.86, "Te": 2.14, "O": -1.29}, "mean_basin_volumes_Å3": {"K": 20.0, "Te": 23.4, "O": 19.2}}, "structure": {"cell": {"a": 6.293, "c": 7.045}, "sites": [["K", "1a", 0, 0, 0], ["K", "1b", 0, 0, 0.5], ["K", "2d", "1/3", "2/3", 0.1211], ["Te", "2d", "1/3", "2/3", 0.6419], ["O", "6g", 0.1058, 0.3792, 0.7635]], "relaxed_in": "r²SCAN", "starting_structure": "a measured one from the Crystallography Open Database"}, "ground_state": {"method": "r²SCAN", "program": "our DFT code", "energy_above_hull_meV_per_atom": 0, "magnetic_order": "none"}, "run_times": {"this_property": ["Our DFT code, r²SCAN single point with Bader charges (12 atoms, 180 k-points): 15 s on 4 vCPUs (AMD EPYC)."]}}